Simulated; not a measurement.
{"formula": "KLiNbBr6", "space_group": "C2/c", "property": "magnetic ordering temperature, exchange couplings and magnons", "method": {"name": "r²SCAN+rVV10 fit to collinear orders' energies, with a classical Monte Carlo", "program": "The DFT code and UppASD 6.0.2", "known_error": "On insulators in our tests, it came within a quarter of the measured ordering temperature for 8 of 17, and was mostly too high."}, "notes": ["These values belong to the calculated collinear order, which may well not be the real one, and another order would have others.", "The couplings are from the energies of collinear orders, with the relaxed crystal held. 12 runs were made, in cells of up to 72 atoms. The k-meshes have 12 to 20 points.", "The model leaves out anisotropy, which can hold a collinear order against a small gain.", "The Curie–Weiss temperature is much rougher than an ordering temperature, and can have the wrong sign where couplings compete.", "A coupling's neighbours are the number of such pairs that an atom of its first site has, on average.", "With the same couplings, quantum spins S would have mean-field and Curie–Weiss temperatures (S + 1)/S times as large as these classical ones.", "The remaining notes are on the crystal's structure and ground state.", "Without a U, the gap in r²SCAN+rVV10 of a compound with moments on an open d shell can be several times too narrow.", "r²SCAN+rVV10 can choose the wrong magnetic order, or give one to a crystal that really has none."], "caution": "Some of these results are doubtful; see the notes after them.", "structure": {"cell": {"a": 6.913, "b": 11.857, "c": 13.739, "beta": 90.38}, "sites": [["K", "4a", 0, 0, 0], ["Li", "4e", 0, 0.3247, 0.25], ["Nb", "4e", 0, 0.6642, 0.25], ["Br", "8f", 0.1294, 0.4975, 0.8578], ["Br", "8f", 0.1755, 0.191, 0.8586], ["Br", "8f", 0.1984, 0.1819, 0.3607]], "relaxed_in": "r²SCAN+rVV10", "starting_structure": "a calculated one from the Alexandria database"}, "values": {"curie_temperature_K": null, "mean_field_temperature_K": null, "curie_weiss_temperature_K": 5.7, "model_keeps_the_order": false, "magnon_bandwidth_meV": null, "mean_spins_with_what_they_induce_μB": {"Nb": 1.0}, "chief_couplings": [{"pair": "Nb–Nb", "distance_Å": 6.86, "neighbours": 4, "J_meV": 0.34}, {"pair": "Nb–Nb", "distance_Å": 6.91, "neighbours": 2, "J_meV": -0.25}, {"pair": "Nb–Nb", "distance_Å": 7.9, "neighbours": 2, "J_meV": 0.15}, {"pair": "Nb–Nb", "distance_Å": 7.93, "neighbours": 2, "J_meV": 0.18}, {"pair": "Nb–Nb", "distance_Å": 7.97, "neighbours": 2, "J_meV": -0.04}]}, "ground_state": {"method": "r²SCAN+rVV10", "program": "dft", "energy_above_hull_meV_per_atom": 47, "magnetic_order": "ferromagnetic", "kind_of_order_is_decided_in_this_method": false}, "notes_on_the_results": {"notes": ["They are fitted to E = −Σ J e·e over pairs of unit vectors, so a positive J favours parallel spins. There are 5 couplings, out to 8.0 Å, which take in those of longer bonds. The fit misses the energies by 0.02 meV per spin, where those energies span 1.7 meV per spin. So large a misfit could hide weak couplings that matter, so the results are rough.", "All of one atom's couplings add up to: Nb +1.46 meV.", "Cooled in UppASD, the model ends in a spiral with a period of about 26 Å, 0.05 meV per spin below this order. That gain is 6.5% of the cooled state's energy. In that state the Nb–Nb pairs at 6.86 Å that are parallel in this order have a mean cosine of +0.71, and the Nb–Nb pairs at 6.91 Å that are parallel in this order have a mean cosine of 0.00.", "In a classical Monte Carlo (UppASD) the cooled state orders at 3.6 K, against 6.1 K in mean field. Since that state isn't the collinear order that was calculated, neither of its temperatures is given as a value.", "The remaining notes are on the crystal's structure and ground state.", "The crystal's relaxation began in space group P-31c with 18 atoms in the primitive cell, and didn't keep that symmetry.", "The magnetic order is undecided, since the lowest states are too close to rank with confidence."]}, "run_times": {"this_property": ["r²SCAN+rVV10 single point, 12 runs (spin-polarised): from 20 s (36 atoms, 20 k-points) to 2.0 min (72 atoms, 15 k-points) on 16 vCPUs, summing to 12 min.", "UppASD, classical Heisenberg Monte Carlo temperature scan with the model's ground state (4 spins and 24 couplings per cell, supercells of some thousands of spins): 64 s on 16 vCPUs (AMD EPYC).", "Together these used 3.5 vCPU-hours."]}}